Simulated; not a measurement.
{"formula": "Pr3Ga3Ge2O10S3", "space_group": "P-62c", "property": "the band gap in LAK, TASK, mTASK or HLE17, semilocal stand-ins for a hybrid", "method": {"name": "a meta-GGA made for gaps, starting from the crystal as relaxed in r²SCAN", "program": "VASP 6.6.1", "settings": {"functional": "LAK"}, "run_in": "LAK", "in_general": "Each meta-GGA is self-consistent on the ground state's structure and magnetic order, without spin–orbit coupling. Against measured gaps, our mean signed errors for s–p semiconductors and for insulators over 4.5 eV were: TASK +0.1 and −0.5 eV, mTASK +0.4 and +0.5, LAK −0.2 and −2.4, HLE17 −0.3 and −1.7, and r²SCAN −0.6 and −2.5. All were low for oxides with empty d shells, and TASK averaged −0.7 in oxides and fluorides. VASP gives the levels, and our own scripts find the band edges. Any check in GPAW calls Libxc through a wrapper of our own for LAK and HLE17, and makes some of its PAW files afresh.", "caveats": ["The starting structure is from Yan et al., Dalton Transactions, 2025, doi:10.1039/d5dt01100k, with one misprinted coordinate corrected.", "Our PAW files hold the 4f electrons of Pr in the core, as those of a trivalent ion, so its 4f moments and levels are left out unless a method treats that shell by name."]}, "values": {"band_gap_in_LAK_in_eV": 4.01, "excess_of_the_least_direct_gap_over_the_band_gap_in_LAK_in_eV": null}, "structure": {"cell": {"a": 10.102, "c": 7.416}, "sites": [["Pr", "6h", 0.0299, 0.3851, 0.25], ["Ga", "6g", 0.8103, 0, 0], ["Ge", "4f", "1/3", "2/3", 0.008], ["O", "2c", "1/3", "2/3", 0.25], ["O", "6g", 0.177, 0, 0], ["O", "12i", 0.1599, 0.5043, 0.536], ["S", "6h", 0.0183, 0.6925, 0.25]], "relaxed_in": "r²SCAN", "starting_structure": "a measured one, from a paper's table"}, "notes_on_the_results": {"notes": ["Band gap in LAK, by VASP, on the structure that r²SCAN gave: 4.01 eV. Whether it is direct is left open, since the calculated cell is nearly 2 copies of a smaller one, whose bands it folds together.", "Band gap in r²SCAN itself, by our DFT code in the ground state: 3.73 eV."]}, "run_times": {"this_calculation": ["VASP, LAK ground state and band-edge search (42 atoms, 3×3×3 k-mesh): 32 min on 16 vCPUs (Intel Xeon)."]}}